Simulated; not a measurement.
{"series": "A metal's adatom takes a ligand from the terrace and desorbs (the metal and its face: Al on Al(111); the element that it takes: H; its other ligands, which are O atoms: 0; the atoms of that element on the cell's terrace: 9)", "what_changes": "the atoms of that element that it already has", "about": "These values are gathered from the members' own records, and the series may have further members that aren't given here. A pair of members is compared in the methods that have both. The methods disagree on it if two put it in opposite orders, each by more than any stated margin, and it's otherwise too close to tell if one is within that margin. Signs are counted likewise. A percentage is null where the mean size is within the margin. Agreement between methods doesn't show that they're right.", "quantities": [{"quantity": "the reaction energy of the ligand's uptake, to the lowest adsorbed product found, in eV", "methods_and_checks": ["Plane-wave PAW DFT on slabs in the DFT code, with no zero-point terms. A learned potential proposed the structures, r²SCAN+rVV10 converged them, and any other method is a single point on those. This sort of step hasn't been checked against measurements. In a related check of 14 measured bonds of H, O, Cl and I atoms to metals, r²SCAN+rVV10 overbound by a mean 12% (28% in the four with a halogen), where RPBE erred by 5%. RPBE has no dispersion term, so can put a state that dispersion binds, as it does a large adsorbed molecule, far too high. The methods' agreement is therefore also counted without it."], "members": [{"member": "1", "note": "Its own record lists a doubt. It counts from a form of the surface 0.17 eV below the prepared one.", "r²SCAN+rVV10": -0.57, "rev-vdW-DF2": -0.43, "RPBE": -0.49}, {"member": "2", "note": "It counts from a form of the surface 0.11 eV below the prepared one.", "r²SCAN+rVV10": -0.6, "rev-vdW-DF2": -0.51, "RPBE": -0.57}], "agreement": {"margin": 0.03, "all methods but RPBE": {"on_each_member's_sign": {"agree": 2, "disagree": 0}, "on_each_pair's_order": {"agree": 0, "disagree": 0, "too_close_to_tell": 1}}, "all methods": {"on_each_member's_sign": {"agree": 2, "disagree": 0}, "on_each_pair's_order": {"agree": 0, "disagree": 0, "too_close_to_tell": 1}}, "rev-vdW-DF2 against r²SCAN+rVV10": {"on_each_member's_sign": {"agree": 2, "disagree": 0}, "on_each_pair's_order": {"agree": 0, "disagree": 0, "too_close_to_tell": 1}, "mean_difference": 0.115, "mean_absolute_difference_as_percent_of_the_mean_size": 19.7, "mean_absolute_difference_in_changes_between_members_as_percent_of_their_mean_size": 166.7}, "RPBE against r²SCAN+rVV10": {"on_each_member's_sign": {"agree": 2, "disagree": 0}, "on_each_pair's_order": {"agree": 0, "disagree": 0, "too_close_to_tell": 1}, "mean_difference": 0.055, "mean_absolute_difference_as_percent_of_the_mean_size": 9.4, "mean_absolute_difference_in_changes_between_members_as_percent_of_their_mean_size": 166.7}}}, {"quantity": "the desorption energy of the lowest adsorbed product found, in eV", "methods_and_checks": ["Plane-wave PAW DFT on slabs in the DFT code, with no zero-point terms. A learned potential proposed the structures, r²SCAN+rVV10 converged them, and any other method is a single point on those. This sort of step hasn't been checked against measurements. In a related check of 14 measured bonds of H, O, Cl and I atoms to metals, r²SCAN+rVV10 overbound by a mean 12% (28% in the four with a halogen), where RPBE erred by 5%. RPBE has no dispersion term, so can put a state that dispersion binds, as it does a large adsorbed molecule, far too high. The methods' agreement is therefore also counted without it."], "members": [{"member": "1", "note": "Its own record lists a doubt.", "r²SCAN+rVV10": 2.44, "rev-vdW-DF2": 2.26, "RPBE": 1.84}, {"member": "2", "r²SCAN+rVV10": 1.4, "rev-vdW-DF2": 1.2, "RPBE": 0.78}], "agreement": {"margin": 0.03, "all methods but RPBE": {"on_each_member's_sign": {"agree": 2, "disagree": 0}, "on_each_pair's_order": {"agree": 1, "disagree": 0}}, "all methods": {"on_each_member's_sign": {"agree": 2, "disagree": 0}, "on_each_pair's_order": {"agree": 1, "disagree": 0}}, "rev-vdW-DF2 against r²SCAN+rVV10": {"on_each_member's_sign": {"agree": 2, "disagree": 0}, "on_each_pair's_order": {"agree": 1, "disagree": 0}, "mean_difference": -0.19, "mean_absolute_difference_as_percent_of_the_mean_size": 9.9, "mean_absolute_difference_in_changes_between_members_as_percent_of_their_mean_size": 1.9}, "RPBE against r²SCAN+rVV10": {"on_each_member's_sign": {"agree": 2, "disagree": 0}, "on_each_pair's_order": {"agree": 1, "disagree": 0}, "mean_difference": -0.61, "mean_absolute_difference_as_percent_of_the_mean_size": 31.8, "mean_absolute_difference_in_changes_between_members_as_percent_of_their_mean_size": 1.9}}}, {"quantity": "the reaction energy, to the product in the gas, in eV", "methods_and_checks": ["Plane-wave PAW DFT on slabs in the DFT code, with no zero-point terms. A learned potential proposed the structures, r²SCAN+rVV10 converged them, and any other method is a single point on those. This sort of step hasn't been checked against measurements. In a related check of 14 measured bonds of H, O, Cl and I atoms to metals, r²SCAN+rVV10 overbound by a mean 12% (28% in the four with a halogen), where RPBE erred by 5%. RPBE has no dispersion term, so can put a state that dispersion binds, as it does a large adsorbed molecule, far too high. The methods' agreement is therefore also counted without it."], "members": [{"member": "1", "note": "Its own record lists a doubt. It counts from a form of the surface 0.17 eV below the prepared one.", "r²SCAN+rVV10": 1.87, "rev-vdW-DF2": 1.83, "RPBE": 1.36}, {"member": "2", "note": "It counts from a form of the surface 0.11 eV below the prepared one.", "r²SCAN+rVV10": 0.8, "rev-vdW-DF2": 0.69, "RPBE": 0.22}], "agreement": {"margin": 0.03, "all methods but RPBE": {"on_each_member's_sign": {"agree": 2, "disagree": 0}, "on_each_pair's_order": {"agree": 1, "disagree": 0}}, "all methods": {"on_each_member's_sign": {"agree": 2, "disagree": 0}, "on_each_pair's_order": {"agree": 1, "disagree": 0}}, "rev-vdW-DF2 against r²SCAN+rVV10": {"on_each_member's_sign": {"agree": 2, "disagree": 0}, "on_each_pair's_order": {"agree": 1, "disagree": 0}, "mean_difference": -0.075, "mean_absolute_difference_as_percent_of_the_mean_size": 5.6, "mean_absolute_difference_in_changes_between_members_as_percent_of_their_mean_size": 6.5}, "RPBE against r²SCAN+rVV10": {"on_each_member's_sign": {"agree": 2, "disagree": 0}, "on_each_pair's_order": {"agree": 1, "disagree": 0}, "mean_difference": -0.545, "mean_absolute_difference_as_percent_of_the_mean_size": 40.8, "mean_absolute_difference_in_changes_between_members_as_percent_of_their_mean_size": 6.5}}}]}